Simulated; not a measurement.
{"formula": "Pd8AsS2", "space_group": "C2/m", "property": "plasma frequency and Fermi velocity", "method": {"name": "r²SCAN", "program": "The DFT code and BoltzTraP2 26.3.1", "known_error": "In our tests on 28 metals, its plasma frequencies missed the measured ones by 13% in the median and were mostly too high, most of all in the magnets Fe and FeSn, at 1.7 and 2.6 times the measured."}, "notes": ["BoltzTraP2 interpolated the bands from 952 irreducible k-points. The sums over the Fermi surface are at 300 K, without spin–orbit coupling. The plasma frequency is Drude's, unscreened. All electrons are taken to have one mean free path λ, which isn't calculated. Correlations that make electrons heavier are left out."], "values": {"plasma_frequency_eV": 3.0, "rms_fermi_velocity_1e5_m_per_s": 2.96, "resistivity_times_mean_free_path_1e-16_ohm_m2": 18.1, "lowest_plasma_frequency_eV": 2.26, "highest_plasma_frequency_eV": 3.66, "resistivity_times_mean_free_path_along_best_axis_1e-16_ohm_m2": 13.0, "resistivity_times_mean_free_path_along_worst_axis_1e-16_ohm_m2": 30.7}, "structure": {"cell": {"a": 14.327, "b": 4.17, "c": 6.186, "beta": 114.98}, "sites": [["Pd", "4i", 0.089, 0, 0.4615], ["Pd", "4i", 0.1825, 0, 0.9955], ["Pd", "4i", 0.3122, 0, 0.6804], ["Pd", "4i", 0.4608, 0, 0.1763], ["As", "2a", 0, 0, 0], ["S", "4i", 0.3364, 0, 0.3349]], "relaxed_in": "r²SCAN", "starting_structure": "a calculated one from the Alexandria database"}, "ground_state": {"method": "r²SCAN", "program": "dft", "energy_above_hull_meV_per_atom": 110, "magnetic_order": "none"}, "notes_on_the_results": {"notes": ["The plasma frequency is 3.66 eV at 9° from c, 2.91 along b and 2.26 at 9° from the normal to the bc plane, with a root mean square of 3.00. On their own k-mesh, these sums have 0.60 states per eV and atom at the Fermi level.", "The resistivity times λ is 13.0 × 10⁻¹⁶ Ω m² at 6° from c, 17.8 along b and 30.7 at 6° from the normal to the bc plane, with a harmonic mean of 18.1."]}, "run_times": {"this_property": ["r²SCAN single point with band energies, 5 runs (11 atoms, 300 k-points): from 25 s (bands at 137 k-points) to 50 s (bands at 952 k-points) on 16 vCPUs, summing to 3.1 min.", "BoltzTraP2, band interpolation and Boltzmann transport, 3 runs (11 atoms): from 3 s (6 bands, 352 irreducible k-points) to 5 s (6 bands, 952 irreducible k-points) on 4 vCPUs (AMD EPYC), summing to 12 s.", "Together these used 50 vCPU-minutes."]}}